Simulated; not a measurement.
{"formula": "Ba3HfSn2O9", "space_group": "P-3m1", "property": "effective masses", "method": {"name": "r²SCAN without spin–orbit coupling or phonons, as the bare bands' conductivity masses, averaged over each edge's carriers at 300 K", "program": "The DFT code and BoltzTraP2 26.3.1", "known_error": "In our tests against HSE06 with spin–orbit coupling, r²SCAN's mean masses were 8% off for the electrons of 12 semiconductors and 13% off for the holes of nine, which were mostly too light."}, "notes": ["A carrier's mass is the harmonic mean over directions.", "The distance to the next band is the least at one k-point, among the states within 0.1 eV of the edge.", "The remaining notes are on the crystal's structure and ground state.", "The gap in r²SCAN is typically 20 to 30% too narrow, by our tests."], "structure": {"cell": {"a": 5.862, "c": 7.181}, "sites": [["Ba", "1a", 0, 0, 0], ["Ba", "2d", "1/3", "2/3", 0.3303], ["Hf", "1b", 0, 0, 0.5], ["Sn", "2d", "1/3", "2/3", 0.833], ["O", "3e", 0.5, 0, 0], ["O", "6i", 0.1671, 0.8329, 0.6673]], "relaxed_in": "r²SCAN", "starting_structure": "a calculated one from the Alexandria database"}, "values": {"electron_mass_mₑ": 0.33, "electron_masses_by_direction_mₑ": {"in the ab plane": 0.3, "along c": 0.39}, "electron_density_of_states_mass_mₑ": 0.32, "effective_density_of_conduction_states_at_300_K_per_cm3": 4.6e+18, "conduction_bottom_at": "Γ", "distance_to_the_next_conduction_band_eV": 2.04, "hole_mass_mₑ": 2.0, "hole_masses_by_direction_mₑ": {"in the ab plane": 2.0, "along c": 2.0}, "hole_density_of_states_mass_mₑ": 6.5, "effective_density_of_valence_states_at_300_K_per_cm3": 4.2e+20, "valence_top_at": "A", "distance_to_the_next_valence_band_eV": 0.0}, "ground_state": {"method": "r²SCAN", "program": "dft", "energy_above_hull_meV_per_atom": 0, "magnetic_order": "none"}, "notes_on_the_results": {"notes": ["Three bands meet at the valence top."]}, "run_times": {"this_property": ["r²SCAN single point with band energies (15 atoms, 4×4×4 k-mesh, bands at 38 k-points): 18 s on 4 vCPUs (AMD EPYC).", "r²SCAN single point with band energies, 5 runs (15 atoms, 4×4×4 k-mesh): from 11 s to 20 s (both of those: bands at 320 k-points) on 16 vCPUs (AMD EPYC), summing to 71 s.", "BoltzTraP2, band interpolation and Boltzmann transport (15 atoms, 8 bands, 586 irreducible k-points): 22 s on 4 vCPUs (AMD EPYC).", "Together these used 22 vCPU-minutes."]}}